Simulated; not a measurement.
{"formula": "NaLiGa2Si4O12", "space_group": "C2", "property": "refractive index and optical absorption", "method": {"name": "r²SCAN by independent particles, moved to HSE06's gap, without excitons, local fields, phonons or spin–orbit coupling", "program": "dft", "known_error": "In our tests on 54 crystals with direct gaps over 1.2 eV, it missed the refractive index measured below the gap by 3% on average, while Abbe numbers were about a quarter too high, and absorption near the edge was often only half the measured."}, "notes": ["The onsets share the error of HSE06's gap. In our tests on 19 crystals other than halides to which it gave over 6 eV, HSE06 missed the measured gap, mostly an edge of absorption, by 0.65 eV on average, and was usually too narrow.", "The remaining notes are on the crystal's structure and ground state.", "The gap in r²SCAN is typically 20 to 30% too narrow, by our tests."], "values": {"refractive_index_at_long_wavelengths": 1.66, "electronic_permittivity": 2.76, "refractive_index_at_589_nm": 1.68, "birefringence_at_long_wavelengths": 0.008, "birefringence_at_589_nm": 0.008, "abbe_number": 75, "onset_of_direct_absorption_at_1_per_μm_eV": 6.7, "onset_above_band_gap_eV": 0.23, "onset_of_direct_absorption_at_10_per_μm_eV": 7.8, "direct_absorption_at_589_nm_per_μm": 0, "efficiency_of_an_ideal_solar_cell_0.5_μm_thick_by_direct_absorption_percent": 0.0}, "structure": {"cell": {"a": 9.553, "b": 8.652, "c": 5.275, "beta": 108.91}, "sites": [["Na", "2a", 0, -0.0017, 0], ["Li", "2b", 0, 0.551, 0.5], ["Ga", "2a", 0, 0.3925, 0], ["Ga", "2b", 0, 0.1958, 0.5], ["Si", "4c", 0.2049, 0.7036, 0.0028], ["Si", "4c", 0.2061, 0.8859, 0.5055], ["O", "4c", 0.1123, 0.3777, 0.3892], ["O", "4c", 0.1138, 0.2153, 0.8881], ["O", "4c", 0.1339, 0.5359, 0.9244], ["O", "4c", 0.1403, 0.0562, 0.4415], ["O", "4c", 0.1451, 0.8049, 0.7271], ["O", "4c", 0.1455, 0.787, 0.2262]], "relaxed_in": "r²SCAN", "starting_structure": "a calculated one from the Materials Project"}, "ground_state": {"method": "r²SCAN", "program": "dft", "energy_above_hull_meV_per_atom": 10, "magnetic_order": "none"}, "notes_on_the_results": {"notes": ["Every transition is moved up by 1.14 eV, which makes the least direct gap 6.62 eV, as in HSE06. The band gap in HSE06 is 6.47 eV, and without phonons nothing is absorbed between the two.", "The transition across r²SCAN's least direct gap, at Γ, is allowed: its Kane energy 2|p|²/m is 1.60 eV, as a mean over polarisations. That is summed over the 2 transitions within about 0.03 eV of the lowest.", "Some polarisation reaches 1 per μm at 6.63 eV, and at 7.16 eV all of them do, a spread of 0.53 eV. The first polarisation lies at 7° from c and the last along b, 90° apart.", "Up to 14 eV, the mean ε₂, smoothed by 0.1 eV, has a peak of 3.6 at 12.3 eV."]}, "run_times": {"this_property": ["HSE06 single point with band energies (20 atoms, 30 k-points, bands at 5 k-points): 14 s on 16 vCPUs (AMD EPYC 9R45).", "r²SCAN single point with independent-particle optics (20 atoms, 90 k-points, 113 bands, k·p interpolation between the k-points): 86 s on 4 vCPUs (Intel Xeon).", "r²SCAN single point with independent-particle optics (20 atoms, 90 k-points, 1 k-point for the optics, 34 empty bands): 47 s on 4 vCPUs (Intel Xeon).", "Together these used 13 vCPU-minutes."]}}